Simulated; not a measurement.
{"formula": "CdZn4Se5", "space_group": "R3m", "property": "self-trapping of a carrier as a small polaron", "of": {"carrier": "hole"}, "method": {"name": "r²SCAN supercell at one k-point, searched from several distortions in PBEsol, with the carrier's self-interaction avoided by taking its energy from an orbital of the distorted, neutral cell and its forces from a run with a twentieth of it", "program": "VASP 6.6.1, with our DFT code for the permittivities", "known_error": "In 34 cases in oxides and halides, of which only three were free holes, it agreed with measurement on whether a carrier traps itself."}, "notes": ["Only a few of the crystal's bonds and sites were distorted, so a trap elsewhere isn't ruled out.", "The remaining notes are on the crystal's structure and ground state.", "The gap in r²SCAN is typically 20 to 30% too narrow, by our tests."], "caution": "Some of these results are doubtful; see the notes after them.", "structure": {"cell": {"a": 4.061, "c": 50.14}, "sites": [["Cd", "3a", 0, 0, 0], ["Zn", "3a", 0, 0, 0.1979], ["Zn", "3a", 0, 0, 0.4018], ["Zn", "3a", 0, 0, 0.5958], ["Zn", "3a", 0, 0, 0.7998], ["Se", "3a", 0, 0, 0.0526], ["Se", "3a", 0, 0, 0.2468], ["Se", "3a", 0, 0, 0.4507], ["Se", "3a", 0, 0, 0.6445], ["Se", "3a", 0, 0, 0.8487]], "relaxed_in": "r²SCAN", "starting_structure": "a calculated one from the Alexandria database"}, "values": {"trapping_energy_eV": 0.0}, "ground_state": {"method": "r²SCAN", "program": "our DFT code", "energy_above_hull_meV_per_atom": 17, "magnetic_order": "none"}, "notes_on_the_results": {"notes": ["The supercell has 70 atoms, and its images lie 10.7 Å apart. In that cell, at one mean-value k-point, away from Γ, VASP relaxed five starting distortions with PBEsol, in which none bound the hole, and then the likeliest of them with r²SCAN. In r²SCAN, at that k-point, the undistorted cell's highest filled orbital is 81% on Se, 12% on Cd and 7% on Zn, counting only what lies within spheres about the atoms.", "No self-trapped hole was found. From the likeliest starting structure it spread too far to count as localised in both functionals, even when the forces that it exerts on the atoms were artificially increased. So the trapping energy is given as 0. A large polaron, wider than the cell, isn't ruled out.", "A starting distortion around a single atom was calculated for Se, and for no other element. A lower state may have been missed, since the starting structures covered three of the five sites of Se.", "The remaining notes are on the crystal's structure and ground state.", "Another structure of this formula, one from the Materials Project in space group I-4m2, lies 8 meV per atom below the crystal."]}, "run_times": {"this_property": ["Our DFT code, r²SCAN single point (10 atoms, 49 k-points): 9 s on 4 vCPUs (AMD EPYC).", "Our DFT code, r²SCAN DFPT Γ-point phonons, permittivity and Born charges with their ground state (10 atoms, 121 k-points, further k-points of its own for the field's response): 79 s on 16 vCPUs (AMD EPYC).", "pydefect, finite-size charge corrections, 3 runs: 3 to 4 s each on 4 vCPUs (AMD EPYC), summing to 10 s."]}}